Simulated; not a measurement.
{"formula": "ErPO4", "space_group": "I4_1/amd", "property": "lattice thermal conductivity", "of": {"temperature_K": 300}, "method": {"name": "the phonons' Boltzmann equation with three-phonon, four-phonon and isotope scattering, and wave-like tunnelling between branches, on forces from r²SCAN", "program": "Our DFT code, phono3py 4.13 and FourPhonon 1.3, with our own scripts for the force constants", "known_error": "In our test of r²SCAN near 300 K on 44 crystals that are bonded in three dimensions, it lay typically 13% above single crystals' measured values and 50% above polycrystals', and one in ten was off by a factor of 2."}, "notes": ["The crystal is taken as perfectly ordered, and any mixing of its elements on one kind of site, as in a solid solution, would usually lower the conductivity, and greatly if their masses differ widely.", "The conductivity is a mean over directions, for the perfect lattice as it is at 0 K, whether or not that survives to this temperature.", "The force constants were fitted to the forces in 76 randomly displaced supercells, with Born charges found by perturbation theory in our DFT code with r²SCAN.", "The strongest bonds set the cubic forces' share, which says little of a loosely held atom.", "The carriers' medians are weighted by the heat that each mode carries, and that of the free path needn't be the product of the other two. These medians follow whichever modes still carry the heat, so more scattering can raise them.", "Branches are counted from the lowest at each wavevector.", "The phonons' mesh has 686 wavevectors, and a listed mode's share of the heat is that of all its equivalent wavevectors together. The modes nearest Γ also stand for the longer waves that the mesh misses, so their shares, and those of the lowest frequencies, depend on the mesh.", "Tunnelling between branches is in the conductivity, and is left out of the shares of the heat and of the medians.", "The grains' walls are taken to scatter every phonon. The values by axis within one grain have the bulk crystal's tunnelling.", "The 4f levels of Er, which scatter phonons and hold heat in a real crystal, are left out.", "Wavevectors q are in the reciprocal axes of the conventional cell.", "Our tests of these vibrations against measurement had no crystal with a partly filled 4f shell in the core.", "The remaining notes are on the crystal's structure and ground state.", "Er is calculated as trivalent, with its 4f electrons held in the core, so their moment and levels are left out. Its PAW file is pslibrary's, regenerated with an added f projector that was set by agreement with VASP.", "The gap in r²SCAN is usually too narrow, but the 4f levels that are left out, above all Pr's and Tb's, can really lie inside a wide gap, and make the real one narrower still."], "caution": "The crystal's structure or ground state is in some doubt; see the notes after the results.", "structure": {"origin_choice": 2, "cell": {"a": 6.835, "c": 5.971}, "sites": [["Er", "4a", 0, 0.75, 0.125], ["P", "4b", 0, 0.25, 0.375], ["O", "16h", 0, 0.0741, 0.2138]], "relaxed_in": "r²SCAN", "starting_structure": "a measured one from the Crystallography Open Database"}, "values": {"conductivity_W_per_m_K": 16, "conductivity_by_axis_W_per_m_K": {"a": 14, "b": 14, "c": 19}, "isotopically_pure_conductivity_W_per_m_K": 16, "conductivity_in_100_nm_grains_W_per_m_K": 8.6, "conductivity_by_axis_within_one_100_nm_grain_W_per_m_K": {"a": 8.0, "b": 8.0, "c": 9.8}, "frequency_below_which_heat_is_carried_in_100_nm_grains_cm-1": {"50%": 87, "90%": 201}, "percent_of_heat_by_the_lowest_three_branches_in_100_nm_grains": 71, "lattice_thermal_diffusivity_mm2_per_s": 6.8, "isochoric_heat_capacity_MJ_per_m3_K": 2.36, "heat_carriers": {"median_free_path_nm": 82, "median_speed_km_per_s": 3.5, "median_lifetime_ps": 24, "percent_of_heat_capacity_that_carries_half_the_heat": 1.1}, "frequency_below_which_heat_is_carried_cm-1": {"50%": 71, "90%": 159}, "percent_of_heat_by_frequency_cm-1": {"0 to 25": 3, "25 to 50": 21, "50 to 75": 34, "75 to 100": 17, "100 to 125": 8, "125 to 150": 5, "150 to 175": 5, "175 to 200": 2, "200 to 225": 1, "over 225": 5}, "percent_of_heat_by_branch": {"1": 38, "2": 23, "3": 23, "4": 2, "5": 3, "6": 2, "7 to 36": 10}, "modes_that_carry_the_most_heat": [{"branch": 3, "at": "q = (1/7, 0, 1/7)", "equivalent_wavevectors": 8, "frequency_cm-1": 75, "speed_km_per_s": 6.8, "lifetime_ps": 32, "percent_of_heat": 5.3}, {"branch": 1, "at": "q = (1/7, 0, 1/7)", "equivalent_wavevectors": 8, "frequency_cm-1": 32, "speed_km_per_s": 3.3, "lifetime_ps": 92, "percent_of_heat": 3.6}, {"branch": 3, "at": "q = (1/7, 1/7, 1/7)", "equivalent_wavevectors": 8, "frequency_cm-1": 82, "speed_km_per_s": 6.4, "lifetime_ps": 27, "percent_of_heat": 3.4}, {"branch": 1, "at": "q = (1/7, 0, 0)", "equivalent_wavevectors": 4, "frequency_cm-1": 13, "speed_km_per_s": 1.8, "lifetime_ps": 540, "percent_of_heat": 3.4}, {"branch": 3, "at": "q = (0, 0, 1/7)", "equivalent_wavevectors": 2, "frequency_cm-1": 63, "speed_km_per_s": 7.7, "lifetime_ps": 51, "percent_of_heat": 3.4}, {"branch": 2, "at": "q = (1/7, 0, 0)", "equivalent_wavevectors": 4, "frequency_cm-1": 25, "speed_km_per_s": 3.6, "lifetime_ps": 130, "percent_of_heat": 3.2}, {"branch": 3, "at": "q = (1/7, 0, 0)", "equivalent_wavevectors": 4, "frequency_cm-1": 48, "speed_km_per_s": 6.6, "lifetime_ps": 32, "percent_of_heat": 2.5}, {"branch": 1, "at": "q = (2/7, 1/7, 1/7)", "equivalent_wavevectors": 16, "frequency_cm-1": 54, "speed_km_per_s": 3.9, "lifetime_ps": 29, "percent_of_heat": 2.2}], "heat_capacity_weighted_anharmonic_linewidth_percent_of_frequency": 1.1, "cubic_forces_at_classical_thermal_displacements_percent_of_harmonic": 12, "four_phonon_percent_of_heat_carrying_phonons_scattering": 5, "tunnelling_percent_of_conductivity": 2}, "measured": ["Measured: thermal conductivity 12.01 W/(m K) (polycrystal, 98% dense, 293 K, from thermal diffusivity and specific heat)."], "ground_state": {"method": "r²SCAN", "program": "our DFT code", "energy_above_hull_meV_per_atom": 0, "magnetic_order_without_4f_moments": "none"}, "notes_on_the_results": {"notes": ["The conductivity would be 6% higher without four-phonon scattering, and 1% higher in the relaxation-time approximation.", "Our own correction for the longest sound waves, which phono3py's mesh samples poorly, gives 14% of the conductivity.", "Tunnelling isn't calculated again for the mean values without four-phonon scattering, with one isotope of each element and in grains, but is held at 0.31 W/(m K).", "By the fitted force constants, the lowest optical mode at Γ is 121 cm⁻¹, moving the atoms mostly perpendicular to c, with 100% of its kinetic energy on O; and the lowest mode of the waves that double the cell, at the zone-boundary point q = (0, 0, 1), is 61 cm⁻¹, moving the atoms mostly perpendicular to c, with 76% of its kinetic energy on Er and 16% on O.", "A separate calculation of its harmonic spectrum, by frozen waves, found no imaginary mode at its own wavevectors.", "The remaining notes are on the crystal's structure and ground state.", "Learned potentials relaxed some other structures of this formula and put them higher, and DFT didn't calculate them, so one may still be lower."]}, "run_times": {"this_property": ["Drawing of randomly displaced supercells: 1 s on 4 vCPUs (Intel Xeon).", "Our DFT code, r²SCAN single point, 42 runs: from 13 s (36 atoms, 2×2×2 k-mesh) to 33 s (48 atoms, 9 k-points) on 4 vCPUs (AMD EPYC), summing to 15 min.", "Our DFT code, r²SCAN single point, 38 runs: from 9 s (60 atoms, 9 k-points) to 14 s (60 atoms, 2×2×2 k-mesh) on 16 vCPUs (AMD EPYC), summing to 7.2 min.", "Our DFT code, r²SCAN DFPT permittivity and Born charges with their ground state (12 atoms, 4×4×4 k-mesh): 77 s on 4 vCPUs (Intel Xeon).", "phono3py and FourPhonon, phonon Boltzmann transport with three-phonon scattering and randomly sampled four-phonon processes, after a fit of force constants to given forces (12 atoms, 686 three-phonon q-points): 2.3 min on 16 vCPUs (Intel Xeon).", "Together these used 3.6 vCPU-hours."]}}